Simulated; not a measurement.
{"material": "amorphous Pb₁₉Al₁₅La₁₅Te₅₁ oxide", "nominal_atomic_percent": {"Al": 5.64, "La": 5.64, "O": 62.41, "Pb": 7.14, "Te": 19.17}, "how_its_cells_were_made": "The learned potential PET-MAD-S 1.6 cooled 6 melts of about 100 atoms (starting temperature 3100 to 3600 K) at 68 to 79 K/ps, with its pressure corrected to DFT's, to 45% of their starting temperature, and then to 300 K in a few ps. VASP, in r²SCAN+rVV10 without spin, then relaxed each glass's atoms and volume at 0 K. Springs kept the hot anions from pairing. So fast a quench leaves more disorder than a real glass has, and the composition may really crystallise or unmix.", "cell": "Number 6 of 6. One cell's values scatter about the glass's.", "atoms_in_the_cell": {"Al": 6, "La": 6, "O": 63, "Pb": 7, "Te": 19}, "structure": {"method": "A learned potential's quench, last relaxed in r²SCAN+rVV10 by our DFT code.", "cubic_cell_side_angstrom": 11.878, "positions_angstrom": {"Al": [[11.2, 8.24, 4.7], [7.5, 0.09, 4.28], [3.38, 4.86, 6.61], [1.45, 3.12, 4.94], [3.71, 4.45, 3.14], [2.44, 2.11, 2.46]], "La": [[3.25, 2.0, 8.02], [2.66, 9.88, 6.35], [10.9, 11.22, 6.87], [8.94, 7.7, 7.29], [8.99, 2.87, 5.77], [6.42, 2.75, 2.31]], "O": [[1.09, 8.47, 4.8], [6.17, 11.51, 5.53], [11.74, 3.75, 5.47], [1.54, 10.12, 11.84], [9.48, 5.29, 6.46], [11.15, 6.46, 4.67], [0.55, 1.71, 2.31], [3.84, 10.93, 4.24], [4.12, 2.72, 2.85], [3.08, 5.54, 1.82], [4.12, 5.11, 4.82], [4.86, 9.09, 7.14], [10.92, 0.83, 4.38], [3.68, 8.03, 5.02], [2.7, 0.43, 1.76], [8.29, 7.45, 9.64], [4.98, 11.76, 9.4], [8.2, 1.63, 3.83], [9.77, 3.93, 3.64], [2.68, 10.05, 9.01], [8.05, 3.84, 9.98], [11.57, 10.74, 9.43], [5.48, 5.13, 2.76], [7.28, 2.64, 7.43], [4.99, 1.3, 11.83], [10.02, 11.17, 1.6], [9.0, 10.64, 8.38], [6.64, 6.92, 6.98], [11.26, 4.14, 8.14], [2.66, 3.27, 6.12], [0.71, 9.18, 7.53], [2.41, 4.41, 8.34], [3.75, 5.22, 10.58], [7.57, 2.01, 0.26], [3.97, 6.42, 7.59], [2.71, 7.62, 11.54], [2.55, 0.61, 10.31], [10.88, 7.7, 9.06], [1.94, 1.44, 4.31], [1.96, 5.97, 5.94], [2.96, 8.92, 2.18], [10.2, 1.62, 7.55], [6.85, 3.89, 4.72], [10.66, 8.95, 3.17], [5.34, 2.79, 9.51], [10.15, 8.45, 11.67], [8.17, 4.45, 1.5], [8.16, 10.44, 3.64], [0.99, 4.95, 10.79], [10.3, 8.98, 5.98], [1.96, 3.84, 3.39], [2.39, 2.92, 0.75], [8.55, 0.1, 5.97], [5.16, 3.94, 0.42], [6.91, 11.13, 11.49], [3.76, 0.18, 6.64], [4.85, 3.86, 7.17], [5.96, 0.47, 3.24], [0.9, 11.2, 5.51], [0.95, 1.52, 7.76], [7.45, 9.5, 6.67], [9.53, 1.36, 10.44], [7.97, 6.32, 3.68]], "Pb": [[9.43, 10.88, 10.74], [4.41, 10.92, 1.92], [1.06, 4.75, 1.27], [0.94, 0.54, 0.2], [5.92, 9.03, 4.99], [4.71, 6.34, 0.56], [10.02, 1.75, 2.42]], "Te": [[9.85, 7.01, 10.55], [9.18, 9.66, 2.25], [9.29, 5.43, 2.64], [6.13, 5.58, 4.49], [0.68, 0.09, 3.74], [2.26, 7.02, 4.39], [11.46, 2.37, 8.72], [5.32, 7.56, 8.13], [0.66, 9.15, 9.37], [6.47, 0.83, 10.64], [4.58, 0.65, 4.93], [3.59, 10.94, 10.41], [11.38, 5.4, 6.38], [1.66, 8.49, 0.94], [2.18, 5.76, 9.62], [3.9, 3.05, 11.29], [9.01, 2.97, 11.29], [7.48, 11.24, 7.38], [6.35, 3.94, 8.36]]}}, "density": {"method": "The volume that VASP's r²SCAN+rVV10 gave after the learned potential's quench.", "known_error": "It was 4% from the measured density (root mean square) in 45 oxide glasses and dense films.", "g_per_cm3": 5.82}, "thermal_conductivity": {"method": "Calculated by the harmonic theory of Allen and Feldman, in r²SCAN+rVV10 without spin, by our plane-wave PAW DFT code. That relaxed the cell's atoms again at its volume, to 0.003 eV/Å, and found its force constants by perturbation theory, at 500 eV and Γ. They were interpolated to 4×4×4 wavevectors, with the long-ranged forces of the Born charges. A mode's diffusivity sums its couplings to the others by the heat flux, and we gave that sum's delta function a Gaussian's standard deviation of 0.88 meV, which is four spacings of the lower half of the modes. The modes have Bose–Einstein statistics, and the structure is frozen at every temperature. Anharmonicity, the long free paths of sound waves, any electrons' heat and a film's interfaces are left out.", "known_error": "It usually reads low, and it failed its check on films. For about 55 bulk oxide glasses at room temperature, it gave a median 0.8 of the measured value, and 0.65 to 1.1 for eight in ten. About a quarter of those were measured as diffusivities, which we multiplied by our own heat capacities. For 19 oxide and nitride films the median was 0.8 too, but that range was 0.5 to 1.6, and it predicted the changes between one laboratory's films no better than assuming none. In–Zn and In–Ga–Zn oxides read 0.45 to 0.75, and no oxide of Hf or Zr could be checked. Other temperatures are nearly unchecked, and the cold values can be much lower still, as Si₃N₄'s was at 100 K.", "cautions": ["Some of these results are doubtful; see the notes after them."], "at_300_k_w_per_m_k": 0.409, "along_x_y_and_z_at_300_k_w_per_m_k": [0.469, 0.344, 0.414], "by_temperature_w_per_m_k": {"100 K": 0.248, "150 K": 0.312, "200 K": 0.356, "250 K": 0.387, "300 K": 0.409, "400 K": 0.437, "500 K": 0.453, "600 K": 0.462}, "notes_on_the_results": {"cautions": ["In this cell, some interpolated modes away from Γ are imaginary, and are left out."]}}, "dielectric_response": {"method": "Perturbation theory in r²SCAN+rVV10 by our DFT code, on a shifted 2×2×2 mesh, with the ions' part from the harmonic modes at Γ. One soft mode can dominate that part in a cell.", "known_error": "These weren't themselves checked against measurements. In 356 oxide cells both constants were a median 2% above those of a method in VASP, whose static constant erred by about 25% against measured oxides. That one was 1.6 to 1.8 times too high for five of nine films with much La or Zr, and only 0.4 to 0.6 of the four highest measured constants, those of Nb₂O₅, SrTa₂O₆, LaLuO₃ and a bismuth borate.", "electronic_dielectric_constant": 4.11, "static_dielectric_constant": 17.4, "mean_born_charges_e": {"Al": 3.03, "La": 4.28, "O": -2.11, "Pb": 3.03, "Te": 3.56}}, "run_times": ["r²SCAN+rVV10 relaxation, perturbation theory with a field and Allen–Feldman sums in our DFT code (101 atoms): 602 s on 16 vCPUs (AMD EPYC)."]}